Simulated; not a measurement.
{"material": "Si₀.₇₈₁₂₅Ge₀.₂₁₈₇₅/Si on Si(001)", "family": "junctions of silicon, germanium and tin", "design": {"substrate": "Si", "face": "001", "first": "Si0.78125Ge0.21875", "second": "Si"}, "junction": "Si₀.₇₈₁₂₅Ge₀.₂₁₈₇₅/Si on Si(001)", "substrate": "Si", "face": "001", "method": "VASP. Each layer is strained to the substrate's lattice and relaxed in r²SCAN+rVV10. Its band edges are HSE06's, plus the shift that spin–orbit coupling gives the valence edge in r²SCAN. A superlattice of the two, relaxed in r²SCAN, lines them up. An alloy's conduction edge is the centre of its lowest unfolded valley. Its valence edge comes from the centre of its cell's three top levels, split again by the standard three-band formula, with its parents' calculated splitting under this strain and the cell's own strength of spin–orbit coupling.", "check_against_measurements": {"summary": "Against 19 measured junctions on (001), the barrier for holes missed by 0.10 eV on average, which passed narrowly. Most were measured by only one laboratory each, 17 have pure silicon as one side, and only three differ in tin, by up to 10%. The four barriers for electrons all join silicon to alloys with at most 35% germanium, so those in germanium-rich or tin alloys are unchecked, as are junctions of germanium with its tin alloys, the (110) face and the gaps.", "properties": {"barrier for holes": {"bar": "met", "least_change_taken_as_resolved": "0.2 eV"}, "barrier for electrons": {"bar": "missed, with only four measured junctions against the six needed, though those were 0.05 eV off on average", "least_change_taken_as_resolved": "0.2 eV"}}}, "limits": "The atoms are at rest and the interfaces abrupt. Each layer is taken as coherent and uniform, whether or not it could be grown so. This method's gaps are mostly too small, by up to about 0.3 eV in cubic III–V compounds, 0.5 in cubic II–VI ones and 0.9 in ZnO, so it can close a narrow gap that is really open. Against the centre of the top levels in cells of 256 atoms, in r²SCAN without spin–orbit coupling, an alloy's valence edge was mostly within 0.04 eV, but up to 0.12 too low in alloys of very unlike anions, whose highest, partly localised level lay up to 0.18 above it. The small cell also mixes the valleys, so the conduction edge can lie 0.3 eV above the cell's lowest level, and is then uncertain by about 0.1.", "definition": "A barrier is the step in energy that a carrier meets in passing from the first layer into the second, as the mean of the superlattice's two interfaces. For electrons it is the second layer's conduction edge less the first's, and for holes the first layer's valence edge less the second's.", "barriers_eV": {"HSE06": {"electrons": -0.064, "holes": 0.21}, "HSE06 with spin–orbit coupling": {"electrons": -0.064, "holes": 0.231}}, "alignment_as_calculated": "of type II, with electrons in the second layer and holes in the first, whose edges lie 0.89 eV apart, though its smaller barrier is near enough to zero for the method's error to change the type", "first_layer": {"material": "Si0.78125Ge0.21875", "cell": "one special quasirandom structure of 32 atoms", "unstrained_a_by_Vegards_law_A": 5.48, "mean_strain_in_plane_percent": -0.88, "strain_along_growth_axis_percent": 0.46, "mean_tensile_stress_in_plane_GPa": -1.4, "mean_bond_lengths_A": {"Ge–Ge": 2.423, "Si–Ge": 2.381, "Si–Si": 2.348}, "band_gap_eV": {"HSE06": 0.992, "HSE06 with spin–orbit coupling": 0.956}, "HSE06_valleys_above_conduction_edge_eV": {"Δ": [0.0, 0.0, 0.11], "X": [0.1, 0.13, 0.2], "L": [0.89, 0.89, 0.89, 0.9], "Γ": [2.12]}, "splitting_of_top_two_valence_bands_from_its_parents_under_this_strain_eV": 0.049, "small_cells_own_highest_level_above_the_valence_edge_eV": -0.003, "structure_before_relaxing": {"cell_A": [[7.682, 0.0, 0.0], [0.0, 7.682, 0.0], [0.0, 0.0, 11.051]], "symbols": ["Si", "Si", "Si", "Si", "Si", "Si", "Si", "Si", "Si", "Si", "Ge", "Si", "Si", "Si", "Ge", "Si", "Si", "Si", "Si", "Si", "Si", "Si", "Si", "Ge", "Ge", "Si", "Si", "Si", "Ge", "Ge", "Ge", "Si"], "positions_A": [[0.0, 0.0, 0.691], [1.92, 0.0, 2.072], [1.92, 1.92, 3.453], [0.0, 1.92, 4.835], [0.0, 0.0, 6.216], [1.92, 0.0, 7.598], [1.92, 1.92, 8.979], [0.0, 1.92, 10.36], [0.0, 3.841, 0.691], [1.92, 3.841, 2.072], [1.92, 5.762, 3.453], [0.0, 5.762, 4.835], [0.0, 3.841, 6.216], [1.92, 3.841, 7.598], [1.92, 5.762, 8.979], [0.0, 5.762, 10.36], [3.841, 0.0, 0.691], [5.762, 0.0, 2.072], [5.762, 1.92, 3.453], [3.841, 1.92, 4.835], [3.841, 0.0, 6.216], [5.762, 0.0, 7.598], [5.762, 1.92, 8.979], [3.841, 1.92, 10.36], [3.841, 3.841, 0.691], [5.762, 3.841, 2.072], [5.762, 5.762, 3.453], [3.841, 5.762, 4.835], [3.841, 3.841, 6.216], [5.762, 3.841, 7.598], [5.762, 5.762, 8.979], [3.841, 5.762, 10.36]]}, "structure_after_relaxing": {"cell_A": [[7.682, 0.0, 0.0], [0.0, 7.682, 0.0], [0.0, 0.0, 11.011]], "symbols": ["Si", "Si", "Si", "Si", "Si", "Si", "Si", "Si", "Si", "Si", "Ge", "Si", "Si", "Si", "Ge", "Si", "Si", "Si", "Si", "Si", "Si", "Si", "Si", "Ge", "Ge", "Si", "Si", "Si", "Ge", "Ge", "Ge", "Si"], "positions_A": [[0.0, 0.01, 0.698], [1.913, 0.023, 2.05], [1.914, 1.909, 3.435], [0.003, 1.913, 4.807], [-0.003, 0.007, 6.183], [1.913, 0.02, 7.54], [1.888, 1.913, 8.923], [0.0, 1.912, 10.326], [-0.004, 3.83, 0.694], [1.893, 3.816, 2.075], [1.911, 5.771, 3.441], [-0.019, 5.769, 4.837], [0.021, 3.836, 6.164], [1.893, 3.822, 7.564], [1.913, 5.768, 8.947], [0.004, 5.768, 10.373], [3.84, -0.013, 0.718], [5.769, 0.0, 2.07], [5.769, 1.913, 3.441], [3.839, 1.894, 4.781], [3.844, 0.011, 6.187], [5.769, 0.025, 7.545], [5.792, 1.89, 8.945], [3.84, 1.89, 10.298], [3.844, 3.853, 0.714], [5.789, 3.84, 2.095], [5.773, 5.768, 3.447], [3.862, 5.789, 4.812], [3.82, 3.832, 6.168], [5.79, 3.819, 7.572], [5.768, 5.797, 8.971], [3.835, 5.787, 10.349]]}}, "second_layer": {"material": "Si", "cell": "four atoms", "unstrained_a_by_Vegards_law_A": 5.432, "mean_strain_in_plane_percent": 0.0, "strain_along_growth_axis_percent": 0.0, "mean_tensile_stress_in_plane_GPa": 0.0, "mean_bond_lengths_A": {"Si–Si": 2.352}, "band_gap_eV": {"HSE06": 1.138, "HSE06 with spin–orbit coupling": 1.123}, "HSE06_valleys_above_conduction_edge_eV": {"Δ": [-0.0, -0.0, 0.0], "X": [0.15, 0.15, 0.15], "L": [1.1, 1.1, 1.1, 1.1], "Γ": [2.18]}, "r2SCAN_splitting_of_top_two_valence_bands_eV": 0.0, "structure_before_relaxing": {"cell_A": [[3.841, 0.0, 0.0], [0.0, 3.841, 0.0], [0.0, 0.0, 5.432]], "symbols": ["Si", "Si", "Si", "Si"], "positions_A": [[0.0, 0.0, 0.679], [1.92, 0.0, 2.037], [1.92, 1.92, 3.395], [0.0, 1.92, 4.753]]}, "structure_after_relaxing": {"cell_A": [[3.841, 0.0, 0.0], [0.0, 3.841, 0.0], [0.0, 0.0, 5.432]], "symbols": ["Si", "Si", "Si", "Si"], "positions_A": [[0.0, 0.0, 0.679], [1.92, 0.0, 2.037], [1.92, 1.92, 3.395], [0.0, 1.92, 4.753]]}}, "superlattice_before_relaxing": {"cell_A": [[7.682, 0.0, 0.0], [0.0, 7.682, 0.0], [0.0, 0.0, 32.812]], "symbols": ["Si", "Si", "Si", "Si", "Si", "Si", "Si", "Si", "Si", "Si", "Ge", "Si", "Si", "Si", "Ge", "Si", "Si", "Si", "Si", "Si", "Si", "Si", "Si", "Ge", "Ge", "Si", "Si", "Si", "Ge", "Ge", "Ge", "Si", "Si", "Si", "Si", "Si", "Si", "Si", "Ge", "Si", "Si", "Si", "Si", "Si", "Ge", "Si", "Si", "Si", "Si", "Si", "Si", "Si", "Si", "Si", "Si", "Si", "Si", "Si", "Si", "Si", "Si", "Si", "Si", "Si", "Si", "Si", "Si", "Si", "Si", "Si", "Si", "Si", "Si", "Si", "Si", "Si", "Si", "Si", "Si", "Si", "Si", "Si", "Si", "Si", "Si", "Si", "Si", "Si", "Si", "Si", "Si", "Si", "Si", "Si", "Si", "Si"], "positions_A": [[0.0, 0.01, 0.698], [1.913, 0.023, 2.05], [1.914, 1.909, 3.435], [0.003, 1.913, 4.807], [7.679, 0.007, 6.183], [1.913, 0.02, 7.54], [1.888, 1.913, 8.923], [0.0, 1.912, 10.326], [7.678, 3.83, 0.694], [1.893, 3.816, 2.075], [1.911, 5.771, 3.441], [7.663, 5.769, 4.837], [0.021, 3.836, 6.164], [1.893, 3.822, 7.564], [1.913, 5.768, 8.947], [0.004, 5.768, 10.373], [3.84, 7.669, 0.718], [5.769, 0.0, 2.07], [5.769, 1.913, 3.441], [3.839, 1.894, 4.781], [3.844, 0.011, 6.187], [5.769, 0.025, 7.545], [5.792, 1.89, 8.945], [3.84, 1.89, 10.298], [3.844, 3.853, 0.714], [5.789, 3.84, 2.095], [5.773, 5.768, 3.447], [3.862, 5.789, 4.812], [3.82, 3.832, 6.168], [5.79, 3.819, 7.572], [5.768, 5.797, 8.971], [3.835, 5.787, 10.349], [0.0, 0.01, 11.709], [1.913, 0.023, 13.06], [1.914, 1.909, 14.446], [0.003, 1.913, 15.818], [7.678, 3.83, 11.705], [1.893, 3.816, 13.085], [1.911, 5.771, 14.451], [7.663, 5.769, 15.847], [3.84, 7.669, 11.728], [5.769, 0.0, 13.08], [5.769, 1.913, 14.451], [3.839, 1.894, 15.792], [3.844, 3.853, 11.725], [5.789, 3.84, 13.106], [5.773, 5.768, 14.457], [3.862, 5.789, 15.823], [0.0, 0.0, 17.195], [1.92, 0.0, 18.553], [1.92, 1.92, 19.911], [0.0, 1.92, 21.269], [0.0, 0.0, 22.627], [1.92, 0.0, 23.985], [1.92, 1.92, 25.343], [0.0, 1.92, 26.701], [0.0, 0.0, 28.059], [1.92, 0.0, 29.417], [1.92, 1.92, 30.775], [0.0, 1.92, 32.133], [0.0, 3.841, 17.195], [1.92, 3.841, 18.553], [1.92, 5.762, 19.911], [0.0, 5.762, 21.269], [0.0, 3.841, 22.627], [1.92, 3.841, 23.985], [1.92, 5.762, 25.343], [0.0, 5.762, 26.701], [0.0, 3.841, 28.059], [1.92, 3.841, 29.417], [1.92, 5.762, 30.775], [0.0, 5.762, 32.133], [3.841, 0.0, 17.195], [5.762, 0.0, 18.553], [5.762, 1.92, 19.911], [3.841, 1.92, 21.269], [3.841, 0.0, 22.627], [5.762, 0.0, 23.985], [5.762, 1.92, 25.343], [3.841, 1.92, 26.701], [3.841, 0.0, 28.059], [5.762, 0.0, 29.417], [5.762, 1.92, 30.775], [3.841, 1.92, 32.133], [3.841, 3.841, 17.195], [5.762, 3.841, 18.553], [5.762, 5.762, 19.911], [3.841, 5.762, 21.269], [3.841, 3.841, 22.627], [5.762, 3.841, 23.985], [5.762, 5.762, 25.343], [3.841, 5.762, 26.701], [3.841, 3.841, 28.059], [5.762, 3.841, 29.417], [5.762, 5.762, 30.775], [3.841, 5.762, 32.133]]}, "superlattice_after_relaxing": {"cell_A": [[7.682, 0.0, 0.0], [0.0, 7.682, 0.0], [0.0, 0.0, 32.812]], "symbols": ["Si", "Si", "Si", "Si", "Si", "Si", "Si", "Si", "Si", "Si", "Ge", "Si", "Si", "Si", "Ge", "Si", "Si", "Si", "Si", "Si", "Si", "Si", "Si", "Ge", "Ge", "Si", "Si", "Si", "Ge", "Ge", "Ge", "Si", "Si", "Si", "Si", "Si", "Si", "Si", "Ge", "Si", "Si", "Si", "Si", "Si", "Ge", "Si", "Si", "Si", "Si", "Si", "Si", "Si", "Si", "Si", "Si", "Si", "Si", "Si", "Si", "Si", "Si", "Si", "Si", "Si", "Si", "Si", "Si", "Si", "Si", "Si", "Si", "Si", "Si", "Si", "Si", "Si", "Si", "Si", "Si", "Si", "Si", "Si", "Si", "Si", "Si", "Si", "Si", "Si", "Si", "Si", "Si", "Si", "Si", "Si", "Si", "Si"], "positions_A": [[-0.006, 0.003, 0.686], [1.916, 0.022, 2.029], [1.914, 1.906, 3.424], [0.004, 1.913, 4.8], [7.68, 0.007, 6.179], [1.913, 0.02, 7.538], [1.887, 1.912, 8.923], [0.001, 1.91, 10.33], [7.677, 3.838, 0.7], [1.896, 3.819, 2.07], [1.914, 5.775, 3.433], [7.663, 5.77, 4.83], [0.022, 3.836, 6.159], [1.892, 3.821, 7.563], [1.912, 5.769, 8.948], [0.005, 5.77, 10.38], [3.848, 7.685, 0.694], [5.767, -0.001, 2.062], [5.769, 1.912, 3.434], [3.838, 1.892, 4.775], [3.844, 0.012, 6.186], [5.77, 0.025, 7.543], [5.794, 1.888, 8.947], [3.839, 1.888, 10.3], [3.846, 3.838, 0.701], [5.786, 3.842, 2.094], [5.77, 5.77, 3.444], [3.861, 5.791, 4.81], [3.819, 3.831, 6.164], [5.792, 3.818, 7.571], [5.769, 5.798, 8.974], [3.835, 5.789, 10.353], [0.002, 0.011, 11.72], [1.915, 0.025, 13.079], [1.916, 1.918, 14.464], [-0.002, 1.915, 15.827], [7.678, 3.829, 11.708], [1.892, 3.814, 13.089], [1.912, 5.762, 14.462], [7.657, 5.765, 15.852], [3.838, 7.67, 11.736], [5.767, 0.001, 13.089], [5.765, 1.916, 14.461], [3.842, 1.92, 15.817], [3.844, 3.852, 11.728], [5.79, 3.838, 13.109], [5.771, 5.764, 14.46], [3.866, 5.761, 15.834], [-0.005, 0.004, 17.197], [1.923, 0.0, 18.544], [1.922, 1.921, 19.904], [0.002, 1.92, 21.266], [0.0, -0.001, 22.625], [1.92, -0.0, 23.984], [1.921, 1.921, 25.343], [0.0, 1.922, 26.702], [0.001, -0.001, 28.057], [1.917, 0.0, 29.42], [1.918, 1.918, 30.783], [-0.006, 1.923, 32.141], [-0.005, 3.836, 17.19], [1.923, 3.84, 18.54], [1.922, 5.76, 19.903], [0.0, 5.762, 21.263], [0.0, 3.842, 22.624], [1.92, 3.842, 23.984], [1.921, 5.761, 25.343], [0.0, 5.76, 26.701], [0.001, 3.842, 28.063], [1.92, 3.841, 29.425], [1.917, 5.764, 30.783], [-0.001, 5.759, 32.148], [3.845, 0.003, 17.183], [5.758, 0.005, 18.553], [5.76, 1.921, 19.913], [3.839, 1.921, 21.268], [3.84, -0.001, 22.625], [5.761, 0.0, 23.984], [5.761, 1.921, 25.343], [3.841, 1.921, 26.703], [3.84, -0.0, 28.062], [5.765, -0.001, 29.416], [5.764, 1.918, 30.773], [3.848, 1.899, 32.124], [3.845, 3.838, 17.184], [5.759, 3.835, 18.549], [5.76, 5.76, 19.904], [3.841, 5.761, 21.265], [3.84, 3.842, 22.625], [5.762, 3.841, 23.983], [5.761, 5.761, 25.343], [3.84, 5.761, 26.703], [3.84, 3.842, 28.063], [5.761, 3.843, 29.421], [5.765, 5.765, 30.781], [3.842, 5.784, 32.131]]}, "run_times": ["r²SCAN+rVV10 relaxation of a strained layer in VASP, 2 runs (4 to 32 atoms): 43 to 1,111 s each on 16 vCPUs (AMD EPYC).", "r²SCAN and HSE06 levels of a strained layer in VASP, 2 runs (4 to 32 atoms): 32 to 829 s each on 16 vCPUs (AMD EPYC, Intel Xeon).", "r²SCAN levels of a strained layer, without and with spin–orbit coupling, in VASP, 2 runs (4 to 32 atoms): 29 to 353 s each on 16 vCPUs (Intel Xeon).", "r²SCAN relaxation of the superlattice in VASP (96 atoms): 522 s on 60 vCPUs (Intel Xeon)."]}